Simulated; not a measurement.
{"material": "amorphous Si₇₂Y₂₈ oxynitride with 67% N", "family": "silicate glasses and oxynitrides", "design": {"base": "Si", "second": "Y", "second_percent": 28, "third": null, "third_percent": 0, "fourth": null, "fourth_percent": 0, "nitrogen": 67}, "nominal_atomic_percent": {"N": 39.0, "O": 19.21, "Si": 30.08, "Y": 11.7}, "method": "One cell of this glass, which learned potentials quenched from the melt and DFT then relaxed. One cell's values scatter about the glass's. Springs kept the hot anions from pairing. So fast a quench leaves more disorder than a real glass has, and the composition may really crystallise or unmix. VASP then calculated the cells in r²SCAN+rVV10 at one k-point, without spin. A cell counts as relaxed if no force is over 0.15 eV/Å. A learned potential proposes how the ions follow a strain or a field, and directions in which it slides are pinned. That can leave one cell's modulus a fifth too high. The moduli are Voigt's averages, an upper bound. Neighbours are counted within 1.32 times the cation's usual distance to its three nearest anions, and their means are over the cations. The mean bond length averages each kind of bond's median. The formation energy is from the elements' crystals and molecules, whose runs had their own cutoff and k-meshes, with no correction. The electrons' responses are plain r²SCAN's. The spectrum is of independent electrons on a finer mesh, with the empty bands raised by HSE06's shift. Tauc's line is fitted where α is 30,000 to 200,000 per cm, and no gap is given where it ends well below the cells' lowest transitions. The index is at 633 nm, from ε∞ in a finite field, with that spectrum's dispersion.", "check_against_measurements": {"summary": "Against measurements on dense films and bulk glasses of oxides and oxynitrides, this method's mean error, and its root-mean-square error in a change, were: density 1% low and 5% (45 cases); Young's modulus 18% low and 21% (29 cases); index 1% high and 3% (34 cases); dielectric constant κ 3% low and 37% (76 cases); Tauc gap 13% low and 23% (31 cases, and 1 with no value). Over amorphous materials of all sorts, they were 1% high and 2% for 50 bond lengths, and 1% high and 13% for 53 coordination numbers. No formation energy or thermal conductivity was compared.", "properties": {"density": {"bar": "met", "least_change_taken_as_resolved": "12%"}, "Young's modulus": {"bar": "missed, with an error in a change of 21% (23% among films), against a bar of 11% and 64% for predicting no change", "least_change_taken_as_resolved": "26%"}, "refractive index": {"bar": "missed, with an error in a change of 4.1% among films, against a bar of 3.5% and 19% for predicting no change", "least_change_taken_as_resolved": "7%"}, "dielectric constant κ": {"bar": "missed, with an error in a change of 37% (45% among films), against a bar of 15% and 90% for predicting no change", "least_change_taken_as_resolved": "45%"}, "Tauc gap": {"bar": "missed, with an error in a change of 23%, against a bar of 9% and 39% for predicting no change", "least_change_taken_as_resolved": "26%"}, "mean bond length": {"bar": "missed, with an error in a change of 2.7% among films, against a bar of 2% and 22% for predicting no change", "least_change_taken_as_resolved": "4%"}, "mean coordination number": {"bar": "missed, with an error in a change of 13% (15% among films), against a bar of 10% and 69% for predicting no change", "least_change_taken_as_resolved": "17%"}}}, "atoms_in_the_cell": {"N": 40, "O": 18, "Si": 30, "Y": 12}, "density_g_per_cm3": 3.624, "youngs_modulus_gpa": 160.853, "mean_coordination": 4.714, "mean_bond_length_angstrom": 1.996, "formation_energy_ev_per_atom": -1.878, "static_dielectric_constant": 10.741, "refractive_index": 2.005, "tauc_gap_ev": 4.12, "bulk_modulus_gpa": 115.842, "shear_modulus_gpa": 63.399, "electronic_dielectric_constant": 3.886, "hse06_gap_between_levels_at_gamma_ev": 3.611, "failures": [], "structure_from_the_learned_potential": {"cubic_cell_side_angstrom": 10.809, "positions_angstrom": {"N": [[3.342, 2.374, 6.326], [10.663, 4.509, 9.841], [1.497, 0.797, 7.959], [8.691, 3.684, 1.694], [1.689, 2.441, 3.89], [5.232, 7.462, 2.405], [6.398, 3.012, 0.433], [4.056, 7.956, 10.177], [6.685, 7.929, 10.753], [0.518, 4.915, 3.86], [6.29, 5.19, 6.097], [7.838, 2.993, 6.161], [9.645, 1.956, 3.865], [6.324, 9.351, 8.583], [2.462, 10.572, 5.413], [5.269, 5.41, 0.189], [10.783, 7.07, 8.401], [8.903, 4.952, 7.664], [8.647, 5.205, 4.115], [9.854, 1.092, 6.363], [8.296, 7.754, 7.474], [10.617, 10.052, 4.071], [8.509, 2.597, 9.587], [7.91, 0.266, 5.062], [1.86, 7.984, 4.608], [0.372, 9.333, 6.734], [5.744, 1.106, 9.631], [6.338, 3.761, 8.516], [6.09, 8.801, 5.831], [8.885, 9.052, 1.476], [3.386, 10.26, 2.432], [7.616, 6.327, 1.865], [10.281, 10.259, 8.916], [1.701, 9.167, 9.484], [3.519, 5.265, 7.172], [5.54, 7.025, 8.001], [10.081, 7.342, 2.937], [6.97, 0.992, 7.586], [9.797, 7.018, 0.044], [4.47, 1.994, 3.618]], "O": [[0.732, 9.426, 1.736], [7.893, 5.077, 10.16], [0.299, 2.7, 1.792], [1.326, 0.884, 0.004], [2.22, 4.259, 1.728], [4.213, 0.085, 7.545], [2.753, 3.584, 8.921], [1.705, 6.385, 10.519], [10.265, 6.429, 5.751], [3.819, 2.403, 0.599], [5.626, 0.667, 1.496], [4.422, 6.797, 5.296], [1.262, 4.096, 6.612], [6.359, 4.416, 3.119], [3.682, 4.251, 4.358], [7.615, 8.733, 3.753], [5.679, 10.364, 3.755], [8.782, 1.32, 1.223]], "Si": [[1.198, 9.378, 5.231], [2.85, 0.699, 6.801], [9.051, 7.276, 1.504], [7.914, 4.829, 2.646], [9.104, 4.283, 9.302], [1.2, 3.718, 2.896], [5.665, 0.059, 8.258], [4.608, 0.498, 2.85], [6.905, 9.766, 4.76], [8.08, 2.627, 0.471], [7.342, 4.352, 7.132], [10.791, 0.1, 7.38], [10.091, 6.095, 4.08], [5.52, 8.103, 9.496], [9.56, 2.352, 2.294], [6.929, 2.153, 8.86], [3.176, 2.66, 4.589], [8.081, 1.334, 6.401], [9.509, 6.612, 7.251], [0.55, 8.689, 8.332], [10.234, 9.036, 2.619], [5.24, 1.731, 0.281], [9.602, 0.495, 4.67], [1.125, 10.767, 9.511], [6.044, 6.758, 1.07], [6.685, 8.201, 7.287], [0.153, 6.195, 9.996], [2.708, 3.751, 7.304], [6.392, 4.445, 10.162], [4.93, 6.047, 6.692]], "Y": [[3.894, 8.811, 4.364], [1.548, 3.096, 10.612], [6.581, 6.775, 4.209], [10.179, 3.551, 5.542], [5.962, 3.248, 4.905], [6.707, 9.372, 1.796], [8.692, 8.653, 9.716], [2.467, 8.433, 0.692], [2.197, 5.909, 5.295], [4.386, 4.064, 2.043], [1.494, 0.511, 2.547], [3.557, 5.963, 9.401]]}}, "structure_relaxed_by_dft": {"cubic_cell_side_angstrom": 10.811, "positions_angstrom": {"N": [[3.336, 2.371, 6.324], [10.673, 4.507, 9.841], [1.502, 0.802, 7.969], [8.69, 3.683, 1.692], [1.7, 2.434, 3.872], [5.215, 7.449, 2.413], [6.402, 3.013, 0.427], [4.053, 7.954, 10.168], [6.691, 7.92, 10.754], [0.515, 4.911, 3.869], [6.295, 5.199, 6.094], [7.838, 2.998, 6.178], [9.638, 1.969, 3.869], [6.331, 9.354, 8.59], [2.46, 10.575, 5.427], [5.277, 5.415, 0.19], [10.79, 7.072, 8.405], [8.907, 4.954, 7.668], [8.648, 5.203, 4.128], [9.851, 1.101, 6.361], [8.301, 7.755, 7.47], [10.613, 10.061, 4.07], [8.51, 2.593, 9.585], [7.902, 0.269, 5.061], [1.855, 7.986, 4.607], [0.364, 9.343, 6.732], [5.732, 1.117, 9.629], [6.335, 3.778, 8.521], [6.088, 8.804, 5.831], [8.894, 9.047, 1.475], [3.392, 10.26, 2.403], [7.613, 6.33, 1.872], [10.296, 10.265, 8.91], [1.688, 9.166, 9.51], [3.527, 5.258, 7.165], [5.541, 7.029, 7.996], [10.065, 7.346, 2.954], [6.965, 0.995, 7.592], [9.808, 7.012, 0.053], [4.482, 1.991, 3.616]], "O": [[0.736, 9.416, 1.745], [7.905, 5.069, 10.166], [0.296, 2.71, 1.791], [1.328, 0.89, 0.017], [2.22, 4.28, 1.735], [4.218, 0.091, 7.553], [2.752, 3.577, 8.918], [1.711, 6.375, 10.517], [10.276, 6.42, 5.762], [3.813, 2.4, 0.609], [5.643, 0.671, 1.496], [4.426, 6.801, 5.292], [1.264, 4.101, 6.614], [6.367, 4.404, 3.116], [3.693, 4.244, 4.358], [7.604, 8.739, 3.741], [5.668, 10.362, 3.754], [8.781, 1.313, 1.228]], "Si": [[1.194, 9.388, 5.232], [2.853, 0.702, 6.808], [9.052, 7.271, 1.511], [7.924, 4.832, 2.653], [9.114, 4.277, 9.305], [1.201, 3.722, 2.899], [5.669, 0.059, 8.269], [4.61, 0.499, 2.841], [6.898, 9.772, 4.76], [8.083, 2.624, 0.469], [7.339, 4.36, 7.138], [10.8, 0.115, 7.378], [10.093, 6.093, 4.088], [5.523, 8.101, 9.496], [9.559, 2.357, 2.297], [6.923, 2.166, 8.859], [3.179, 2.647, 4.585], [8.075, 1.337, 6.405], [9.512, 6.61, 7.26], [0.552, 8.699, 8.334], [10.238, 9.036, 2.63], [5.244, 1.738, 0.284], [9.598, 0.504, 4.667], [1.125, 10.769, 9.522], [6.038, 6.757, 1.07], [6.688, 8.206, 7.287], [0.157, 6.191, 9.997], [2.715, 3.743, 7.3], [6.397, 4.451, 10.166], [4.933, 6.049, 6.689]], "Y": [[3.893, 8.802, 4.35], [1.561, 3.106, 10.618], [6.589, 6.773, 4.205], [10.178, 3.571, 5.574], [5.957, 3.247, 4.902], [6.712, 9.383, 1.787], [8.707, 8.654, 9.737], [2.468, 8.412, 0.7], [2.209, 5.904, 5.284], [4.385, 4.073, 2.046], [1.495, 0.519, 2.497], [3.564, 5.968, 9.393]]}}, "run_times": ["melt and quench on the learned potential PET-MAD-S 1.6 (with VASP's single points, to correct its pressure), 6 runs (100 to 103 atoms): 7,039 to 7,428 s each on 4 vCPUs (AMD EPYC).", "r²SCAN+rVV10 relaxation in VASP, 6 runs (100 to 103 atoms): 203 to 508 s each on 16 vCPUs (AMD EPYC, Intel Xeon).", "r²SCAN response to a field in VASP, 4 runs (100 to 103 atoms): 694 to 985 s each on 16 vCPUs (Intel Xeon).", "r²SCAN+rVV10 force constants in VASP, 4 runs (100 to 103 atoms): 513 to 642 s each on 16 vCPUs (AMD EPYC, Intel Xeon).", "r²SCAN+rVV10 elastic constants in VASP, 6 runs (100 to 103 atoms): 591 to 2,945 s each on 16 vCPUs (AMD EPYC, Intel Xeon).", "HSE06 levels in VASP, 4 runs (100 to 103 atoms): 147 to 211 s each on 16 vCPUs (AMD EPYC).", "r²SCAN optical spectrum in VASP, 4 runs (100 to 103 atoms): 528 to 714 s each on 16 vCPUs (AMD EPYC, Intel Xeon)."]}